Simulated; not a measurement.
{"series": "Ti(CH3)2Cp2* + H* → Ti(CH3)2(Cp)* + CpH* (CpH is cyclopentadiene, C5H6) (Cp is cyclopentadienyl, C5H5), on the clean faces of conductors", "what_changes": "the face", "about": "These values are gathered from the members' own records, and the series may have further members that aren't given here. A pair of members is compared in the methods that have both. The methods disagree on it if two put it in opposite orders, each by more than any stated margin, and it's otherwise too close to tell if one is within that margin. Signs are counted likewise. A percentage is null where the mean size is within the margin. Agreement between methods doesn't show that they're right.", "quantities": [{"quantity": "the reaction's energy, in eV", "methods_and_checks": ["Plane-wave PAW DFT. rev-vdW-DF2 made the structures and vibrations, from starts that learned potentials proposed, and r²SCAN+rVV10, optB88-vdW and RPBE are single points on those structures. optB88-vdW is close kin to rev-vdW-DF2, so their agreement shows little, and RPBE has no dispersion, so it binds large fragments too weakly. A star marks what is adsorbed. Each fragment is alone in its cell on a clean face, where a film that grows is crowded and rough. Energies are electronic, with no zero-point energy unless they say so. Against 9 binding energies of H, O and small molecules on Ru, Rh and Ir, derived from measurements, the mean absolute error was 0.33 eV (29% of the mean size) in rev-vdW-DF2, 0.49 (43%) in r²SCAN+rVV10, 0.33 (29%) in optB88-vdW and 0.29 (25%) in RPBE. In rev-vdW-DF2, all of them were too strong. RPBE's error is mostly that of NH₃ and two alkanes, which it binds too weakly or not at all. In rev-vdW-DF2, 7 differences between them of over 0.2 eV (0.61 on average) were 25% off, and 100% had the right sign. So rev-vdW-DF2 missed our pass mark (0.2 eV and 25%, with differences under 50% off and 85% right in sign). Trends between faces are barely tested. No measured case had a halogen, a precursor or a large ligand, or was on Mo or a compound. In all 26 whole reactions that were checked against tabulated enthalpies (of metal halides, carbonyls and RuO₄), all four methods put the way from the gaseous precursor to the film too far uphill, by a mean 1.6 to 1.9 eV a molecule (47% to 57% of the mean size). Their spread doesn't show this error, and how it's shared among the steps is unknown."], "members": [{"member": "Al₃Ti(110)", "note": "Ti(CH3)2Cp2* is taken as it lands from the gas, with no full bond from its Ti to the slab. A form with one may be much lower, and may be the one in which it lands on another face. Ti(CH3)2(Cp)* has a moment in r²SCAN+rVV10 that differs from rev-vdW-DF2's by over 2 μB, so that energy may include the slab's own magnetism.", "rev-vdW-DF2": -0.27, "r²SCAN+rVV10": -0.32, "optB88-vdW": -0.18, "RPBE": 0.17}, {"member": "C49-TiSi₂(021)", "note": "Ti(CH3)2Cp2* is taken as it lands from the gas, with no full bond from its Ti to the slab. A form with one may be much lower, and may be the one in which it lands on another face.", "rev-vdW-DF2": -0.06, "r²SCAN+rVV10": -0.1, "optB88-vdW": 0.03, "RPBE": 0.38}, {"member": "C54-TiSi₂(111)", "note": "Ti(CH3)2Cp2* is taken as it lands from the gas, with no full bond from its Ti to the slab. A form with one may be much lower, and may be the one in which it lands on another face.", "rev-vdW-DF2": 0.09, "r²SCAN+rVV10": 0.21, "optB88-vdW": 0.16, "RPBE": 0.47}, {"member": "C54-TiSi₂(131)", "note": "Ti(CH3)2Cp2* is taken as it lands from the gas, with no full bond from its Ti to the slab. A form with one may be much lower, and may be the one in which it lands on another face.", "rev-vdW-DF2": -1.42, "r²SCAN+rVV10": -1.38, "optB88-vdW": -1.24, "RPBE": -0.69}, {"member": "TiN(100)", "note": "Ti(CH3)2Cp2* is taken as it lands from the gas, with no full bond from its Ti to the slab. A form with one may be much lower, and may be the one in which it lands on another face.", "rev-vdW-DF2": -0.88, "r²SCAN+rVV10": -0.81, "optB88-vdW": -0.82, "RPBE": 0.05}, {"member": "TiSi(210)", "note": "Ti(CH3)2Cp2* is taken as it lands from the gas, with no full bond from its Ti to the slab. A form with one may be much lower, and may be the one in which it lands on another face.", "rev-vdW-DF2": -0.56, "r²SCAN+rVV10": -0.43, "optB88-vdW": -0.35, "RPBE": 0.32}, {"member": "Ti₅Si₃(0001)", "note": "Ti(CH3)2Cp2* is taken as it lands from the gas, with no full bond from its Ti to the slab. A form with one may be much lower, and may be the one in which it lands on another face. Ti(CH3)2Cp2* has no spin in r²SCAN+rVV10, which would make the slab a stronger magnet. Its energy includes rev-vdW-DF2's change with spin less the clean slab's, of -0.02 eV. Ti(CH3)2Cp2* had the program's warning on its electronic state: unconfirmed state. H* has no spin in r²SCAN+rVV10, which would make the slab a stronger magnet. Its energy includes rev-vdW-DF2's change with spin less the clean slab's, of -0.03 eV. H* had the program's warning on its electronic state: changed order, unconfirmed state. Ti(CH3)2(Cp)* has no spin in r²SCAN+rVV10, which would make the slab a stronger magnet. Its energy includes rev-vdW-DF2's change with spin less the clean slab's, of -0.02 eV. Ti(CH3)2(Cp)* had the program's warning on its electronic state: unconfirmed state. CpH* has no spin in r²SCAN+rVV10, which would make the slab a stronger magnet. Its energy includes rev-vdW-DF2's change with spin less the clean slab's, of -0.01 eV. CpH* had the program's warning on its electronic state: unconfirmed state.", "rev-vdW-DF2": -1.13, "r²SCAN+rVV10": -1.02, "optB88-vdW": -0.8, "RPBE": -0.08}]}, {"quantity": "the barrier, as the rise from the reactants to the highest of them, the top and the products, in eV"}]}